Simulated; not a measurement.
{"formula": "CsScPuBr6", "space_group": "P312", "property": "orbital make-up of the electronic states", "method": {"name": "r²SCAN+U (U = 1 eV on Pu), with Löwdin's projections of the states", "program": "dft", "known_error": "We haven't tested it with a U on an f shell, and without a U another choice of orbitals often changes a share by 10 to 60% of itself, and typically moves a centre by 0.1 eV, or by 0.3 for an early metal's d and 0.7 for a metal's p."}, "notes": ["The DFT code projects the states on free atoms' orbitals, made orthogonal by Löwdin's method, and our own script averages over energy, so counts and shares are approximate.", "A shell's centre is the mean energy of the middle 80% of its filled states, over all its element's atoms, and its marks are the means around their 10% and 90% points. Its count includes its share of the bonds, so a formally empty shell has one too.", "Energies are from the valence-band top, and states are counted down to −12 eV, or −17 for Cs 5p, Sc 3d, Pu 6d and Br 4p. A shell may have gaps between its marks, so its centre is a mean and needn't be a level. Weight in a distant band can pull a mark far out, and the centre too.", "The U lowers the filled states of the shell that it acts on and raises the empty ones, so these figures depend on its size.", "In reality the 5f states of Pu are much changed by spin–orbit coupling and by correlation, which are left out, so their figures are only a rough guide.", "The shares of the highest filled and the lowest empty state are means over any states that are degenerate with them. Those within 0.3 eV can differ, since a flatter band nearby can outweigh that state.", "The rest of the states lies in shells that aren't named, such as most elements' outer s, or in no orbital, as between the atoms. Most metals' empty p shells aren't projected on, so their neighbours' counts and shares take in part of that weight.", "The empty d shell of Cs isn't projected on, so the other atoms' shares take in part of that weight.", "The d shells of Sc and Pu are wide enough to take in part of the neighbours' states, so their weight in the filled states can be too high.", "These states are calculated without spin–orbit coupling, which would split Br 4p and Cs 5p.", "The remaining notes are on the crystal's structure and ground state.", "r²SCAN+U can choose the wrong magnetic order, or give one to a crystal that really has none."], "caution": "The crystal's structure or ground state is in some doubt; see the notes after the results.", "structure": {"cell": {"a": 7.302, "c": 8.19}, "sites": [["Cs", "1a", 0, 0, 0], ["Sc", "1d", "1/3", "2/3", 0.5], ["Pu", "1f", "2/3", "1/3", 0.5], ["Br", "6l", 0.0283, 0.3763, 0.3047]], "relaxed_in": "r²SCAN+U (U = 1 eV on Pu)", "starting_structure": "a calculated one from the Alexandria database"}, "values": {"filled_shells": {"Cs 5p": {"electrons_per_atom": 6.0, "centre_eV": -10.04, "lower_mark_eV": -10.1, "upper_mark_eV": -10.0}, "Sc 3d": {"electrons_per_atom": 1.6, "centre_eV": null, "lower_mark_eV": null, "upper_mark_eV": 0.0}, "Pu 6d": {"electrons_per_atom": 1.5, "centre_eV": null, "lower_mark_eV": null, "upper_mark_eV": -4.0}, "Pu 5f": {"electrons_per_atom": 5.7, "centre_eV": -0.97, "lower_mark_eV": -1.9, "upper_mark_eV": -0.3}, "Br 4p": {"electrons_per_atom": 5.4, "centre_eV": -4.6, "lower_mark_eV": -5.6, "upper_mark_eV": -3.8}}, "shares_within_0.3_eV_of_the_valence_band_top_percent": {"Pu 5f": 63, "Sc 3d": 30, "Br 4p": 4, "Pu 6d": 2, "the rest": 2}, "shares_within_0.3_eV_of_the_conduction_band_bottom_percent": {"Sc 3d": 70, "Pu 5f": 16, "Br 4p": 7, "Pu 6d": 3, "the rest": 3}, "shares_of_the_highest_filled_state_percent": {"Pu 5f": 67, "Sc 3d": 27, "Br 4p": 4, "Pu 6d": 1, "the rest": 1}, "shares_of_the_lowest_empty_state_percent": {"Sc 3d": 49, "Pu 5f": 38, "Br 4p": 6, "Pu 6d": 4, "the rest": 3}, "other_spins_edge_below_the_valence_band_top_eV": 3.65, "other_spins_edge_above_the_conduction_band_bottom_eV": 0.39, "top_and_bottom_have_opposite_spins": false}, "ground_state": {"method": "r²SCAN+U", "program": "dft", "energy_above_hull_meV_per_atom": 19, "magnetic_order": "ferromagnetic", "kind_of_order_is_decided_in_this_method": false}, "notes_on_the_results": {"notes": ["Part of Sc 3d lies far down, among the s bands, which pull its lower mark down to −9.9 eV, and can pull its centre too, which comes out at −4.29 eV, so neither is given as a value.", "Part of Pu 6d lies far down, among the s bands, which pull its lower mark down to −16.8 eV, and can pull its centre too, which comes out at −7.19 eV, so neither is given as a value.", "The highest energy at which Cs 5p holds most of the states is −9.98 eV, and the next band begins 3.85 eV above that.", "The remaining notes are on the crystal's structure and ground state.", "The ground state's moments on plutonium are the spins alone, without the orbital moments that spin–orbit coupling brings. The real moments on plutonium, and their order, may be quite different, or they may vanish.", "The magnetic order is undecided, since the lowest states are too close to rank with confidence.", "An order of the f orbitals strains the crystal by up to 1.5% and shifts atoms by up to 0.07 Å, which is averaged out in the structure that is given.", "The electrons with a U may settle in several states, and this is the lowest that a search found in this cell. An order of f orbitals can distort a crystal far more here than it really does."]}, "run_times": {"this_property": ["r²SCAN+U single point with density of states (9 atoms, 100 k-points, 567-point k-mesh for the density of states, spin-polarised): 2.4 min on 16 vCPUs (Intel Xeon)."]}}